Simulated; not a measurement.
{"series": "Scattering at the faces of RuAl (CsCl type), with half of a further layer, as a strip between two straight steps", "what_changes": "the face", "about": "These values are gathered from the members' own records, and the series may have further members that aren't given here. A pair of members is compared in the methods that have both. The methods disagree on it if two put it in opposite orders, each by more than any stated margin, and it's otherwise too close to tell if one is within that margin. Signs are counted likewise. A percentage is null where the mean size is within the margin. Agreement between methods doesn't show that they're right.", "quantities": [{"quantity": "drift_lost", "methods_and_checks": ["Plane-wave PAW DFT in the DFT code gave the probabilities with which the face reflects each Bloch state at the Fermi level of a half-infinite crystal into each other one. Boltzmann's equation then gave what that costs a current along the face, with the crystal's own band velocities and one mean free path for all states. Nothing is fitted. Structures were relaxed in r²SCAN (with rVV10 under a sheet), in cells about 1 nm wide, but for steps and ordered layers. A learned potential first relaxed any defects and roughness, and annealed or melted any cover that was laid at random, which may have ordered. All methods share those structures. Faces and their endings were chosen by their geometry, and not by their energies. drift_lost is 0 for a face that keeps every electron's velocity along it, and 1 for a diffuse one, and it passes 1 where electrons are turned back. One minus it is the specularity that gives a thick film the same resistivity under Fuchs' boundary condition on this crystal's own Fermi surface. That isn't the one that the free-electron formula would fit, nor the share that keeps its wavevector. The added resistivity times the thickness is for one such face on a film that is much thicker than the mean free path, and doesn't depend on that path. Both are means over the current's directions in the face, unless one is named. A point defect's cross-section is the rise in drift_lost over the flat bare face's, times the area for each defect. The atoms are frozen. Left out are roughness on scales beyond the cell, any conduction by surface states or by a covering layer itself, collisions while an electron lingers at the face, and a thin film's own quantised bands. This method missed its lab check. The main method differed from 14 measured rises in resistivity of thin single-crystal films, of 6 elemental metals, by a factor of 1.8 on average (all too low), with a guessed roughness or cover and the other face diffuse. In the one magnet it was over fourfold too low. It differed from 12 measured effects of covering or roughening a face by a factor of 2.0 on average, and on differences between one metal's covers did hardly better than predicting none. Nearly all of those measurements are from one laboratory. No compound has a firm check. Earlier calculations of scattering at faces missed too. For adsorbates in eight small cells, a cutoff of 570 eV, a thicker slab and a denser self-consistent mesh each moved drift_lost by at most 1.5%, four times the summed k-points by at most 3% (but one bare face's by 7%), and a deeper and finer relaxation by at most 6%. Cells 1.5 times as wide moved it by at most 3% for four rough faces and by +13% for an oxidised one, and raised four lone adsorbates' cross-sections by 0 to 23%. A smearing of 0.2 eV can itself change a face's reflections. Quantum wave packets, in tight-binding models fitted to DFT, were run on wide unrelaxed films 4 to 10 nm thick, with a lifetime of 15 fs. Their rise over the bulk's resistivity was the following multiple of this model's for the same finite film: 1.07 to 1.4 for rough Cu(111) and Cu(100), 1.4 to 1.6 for rough Rh(111), 1.6 to 2.4 for rough Mo(100), 0.8 to 0.9 for flat Cu(111), 1.2 to 1.3 for flat Rh(111), and 1.6 to 1.9 for flat Mo(100). On flat Cu(100) they gave a rise of 2 to 4%, where this model gives under 0.5%."], "members": [{"member": "RuAl(100), ending in Al", "note": "A whole layer of the conductor is 2.98 Å thick. Its steps are about 14.9 Å apart.", "r²SCAN": 0.26, "PBEsol": 0.271, "LAK": 0.255}, {"member": "RuAl(110)", "note": "A whole layer of the conductor is 2.11 Å thick. Its steps are about 12.7 Å apart.", "r²SCAN": 0.64, "PBEsol": 0.645, "LAK": 0.641}], "agreement": {"margin": 0.02, "all methods": {"on_each_member's_sign": {"agree": 2, "disagree": 0}, "on_each_pair's_order": {"agree": 1, "disagree": 0}}, "PBEsol against r²SCAN": {"on_each_member's_sign": {"agree": 2, "disagree": 0}, "on_each_pair's_order": {"agree": 1, "disagree": 0}, "mean_difference": 0.008, "mean_absolute_difference_as_percent_of_the_mean_size": 1.8, "mean_absolute_difference_in_changes_between_members_as_percent_of_their_mean_size": 1.6}, "LAK against r²SCAN": {"on_each_member's_sign": {"agree": 2, "disagree": 0}, "on_each_pair's_order": {"agree": 1, "disagree": 0}, "mean_difference": -0.002, "mean_absolute_difference_as_percent_of_the_mean_size": 0.7, "mean_absolute_difference_in_changes_between_members_as_percent_of_their_mean_size": 1.6}}}, {"quantity": "one face's added resistivity times the film's thickness, in µΩ cm nm", "methods_and_checks": ["Plane-wave PAW DFT in the DFT code gave the probabilities with which the face reflects each Bloch state at the Fermi level of a half-infinite crystal into each other one. Boltzmann's equation then gave what that costs a current along the face, with the crystal's own band velocities and one mean free path for all states. Nothing is fitted. Structures were relaxed in r²SCAN (with rVV10 under a sheet), in cells about 1 nm wide, but for steps and ordered layers. A learned potential first relaxed any defects and roughness, and annealed or melted any cover that was laid at random, which may have ordered. All methods share those structures. Faces and their endings were chosen by their geometry, and not by their energies. drift_lost is 0 for a face that keeps every electron's velocity along it, and 1 for a diffuse one, and it passes 1 where electrons are turned back. One minus it is the specularity that gives a thick film the same resistivity under Fuchs' boundary condition on this crystal's own Fermi surface. That isn't the one that the free-electron formula would fit, nor the share that keeps its wavevector. The added resistivity times the thickness is for one such face on a film that is much thicker than the mean free path, and doesn't depend on that path. Both are means over the current's directions in the face, unless one is named. A point defect's cross-section is the rise in drift_lost over the flat bare face's, times the area for each defect. The atoms are frozen. Left out are roughness on scales beyond the cell, any conduction by surface states or by a covering layer itself, collisions while an electron lingers at the face, and a thin film's own quantised bands. This method missed its lab check. The main method differed from 14 measured rises in resistivity of thin single-crystal films, of 6 elemental metals, by a factor of 1.8 on average (all too low), with a guessed roughness or cover and the other face diffuse. In the one magnet it was over fourfold too low. It differed from 12 measured effects of covering or roughening a face by a factor of 2.0 on average, and on differences between one metal's covers did hardly better than predicting none. Nearly all of those measurements are from one laboratory. No compound has a firm check. Earlier calculations of scattering at faces missed too. For adsorbates in eight small cells, a cutoff of 570 eV, a thicker slab and a denser self-consistent mesh each moved drift_lost by at most 1.5%, four times the summed k-points by at most 3% (but one bare face's by 7%), and a deeper and finer relaxation by at most 6%. Cells 1.5 times as wide moved it by at most 3% for four rough faces and by +13% for an oxidised one, and raised four lone adsorbates' cross-sections by 0 to 23%. A smearing of 0.2 eV can itself change a face's reflections. Quantum wave packets, in tight-binding models fitted to DFT, were run on wide unrelaxed films 4 to 10 nm thick, with a lifetime of 15 fs. Their rise over the bulk's resistivity was the following multiple of this model's for the same finite film: 1.07 to 1.4 for rough Cu(111) and Cu(100), 1.4 to 1.6 for rough Rh(111), 1.6 to 2.4 for rough Mo(100), 0.8 to 0.9 for flat Cu(111), 1.2 to 1.3 for flat Rh(111), and 1.6 to 1.9 for flat Mo(100). On flat Cu(100) they gave a rise of 2 to 4%, where this model gives under 0.5%."], "members": [{"member": "RuAl(100), ending in Al", "note": "A whole layer of the conductor is 2.98 Å thick. Its steps are about 14.9 Å apart.", "r²SCAN": 2.17, "PBEsol": 2.29, "LAK": 2.1}, {"member": "RuAl(110)", "note": "A whole layer of the conductor is 2.11 Å thick. Its steps are about 12.7 Å apart.", "r²SCAN": 6.98, "PBEsol": 7.01, "LAK": 7.01}], "agreement": {"margin": 0.3, "all methods": {"on_each_member's_sign": {"agree": 2, "disagree": 0}, "on_each_pair's_order": {"agree": 1, "disagree": 0}}, "PBEsol against r²SCAN": {"on_each_member's_sign": {"agree": 2, "disagree": 0}, "on_each_pair's_order": {"agree": 1, "disagree": 0}, "mean_difference": 0.075, "mean_absolute_difference_as_percent_of_the_mean_size": 1.6, "mean_absolute_difference_in_changes_between_members_as_percent_of_their_mean_size": 1.9}, "LAK against r²SCAN": {"on_each_member's_sign": {"agree": 2, "disagree": 0}, "on_each_pair's_order": {"agree": 1, "disagree": 0}, "mean_difference": -0.02, "mean_absolute_difference_as_percent_of_the_mean_size": 1.1, "mean_absolute_difference_in_changes_between_members_as_percent_of_their_mean_size": 2.1}}}]}